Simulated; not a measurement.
{"formula": "RbMnPS4", "space_group": "I4/mcm", "property": "effective masses", "method": {"name": "r²SCAN+rVV10 without spin–orbit coupling or phonons, as the bare bands' conductivity masses, averaged over each edge's carriers at 300 K", "program": "The DFT code and BoltzTraP2 26.3.1", "known_error": "We have no test on magnets or on bands as narrow as its holes', whose masses depend strongly on the functional, and whose real carriers often hop as small polarons."}, "notes": ["A carrier's mass is the harmonic mean over directions.", "The distance to the next band is the least at one k-point, among the states within 0.1 eV of the edge.", "Spin–orbit coupling splits a degenerate valence top, and can make the holes' density-of-states mass lighter.", "The moments are held in their order, which a real crystal may have lost at 300 K. Another order, even of nearly the same energy, can halve or double a heavy mass.", "The remaining notes are on the crystal's structure and ground state.", "Without a U, the gap in r²SCAN+rVV10 of a compound with moments on an open d shell can be several times too narrow.", "r²SCAN+rVV10 can choose the wrong magnetic order, or give one to a crystal that really has none."], "caution": "Some of these results are doubtful; see the notes after them.", "structure": {"cell": {"a": 8.229, "c": 12.445}, "sites": [["Rb", "4a", 0, 0, 0.25], ["Mn", "4d", 0, 0.5, 0], ["P", "4b", 0, 0.5, 0.25], ["S", "16l", 0.1391, 0.6391, 0.1481]], "relaxed_in": "r²SCAN+rVV10", "starting_structure": "a calculated one from the Open Quantum Materials Database"}, "values": {"electron_mass_mₑ": 1.4, "electron_masses_by_direction_mₑ": {"in the ab plane": 2.4, "along c": 0.75}, "electron_density_of_states_mass_mₑ": 1.7, "effective_density_of_conduction_states_at_300_K_per_cm3": 5.4e+19, "distance_to_the_next_conduction_band_of_its_spin_eV": 0.02, "hole_mass_mₑ": 9.7, "hole_masses_by_direction_mₑ": {"in the ab plane": 8.0, "along c": 16}, "hole_density_of_states_mass_mₑ": 11, "effective_density_of_valence_states_at_300_K_per_cm3": 9.4e+20, "distance_to_the_next_valence_band_of_its_spin_eV": 0.0}, "ground_state": {"method": "r²SCAN+rVV10", "program": "dft", "energy_above_hull_meV_per_atom": 100, "magnetic_order": "antiferromagnetic"}, "notes_on_the_results": {"notes": ["Two bands of one spin meet at the valence top, to within 5 meV.", "The gap of these bands, 1.28 eV, is well under HSE06's, 2.44, so their edges may be other states than the real ones, or have other shapes.", "The magnetic cell is twice as large as the crystal's primitive cell. That folds the bands, so the next band can be the same one, brought from another wavevector.", "The remaining notes are on the crystal's structure and ground state.", "In rougher runs, whose k-points may differ, another magnetic order lies only 1.9 meV per Mn above the one that is given, and has a gap in r²SCAN+rVV10 that is about 0.4 eV narrower."]}, "run_times": {"this_property": ["r²SCAN+rVV10 single point with band energies, 5 runs (28 atoms, 64 k-points, spin-polarised): from 36 s (bands at 15 k-points) to 4.7 min (bands at 320 k-points) on 16 vCPUs (Intel Xeon), summing to 11 min.", "BoltzTraP2, band interpolation and Boltzmann transport (28 atoms, 12 bands, 237 irreducible k-points): 4 s on 4 vCPUs (AMD EPYC).", "Together these used 2.9 vCPU-hours."]}}